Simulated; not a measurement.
{"formula": "Y2ZrRhPt2Zn3", "space_group": "Amm2", "property": "plasma frequency and Fermi velocity", "method": {"name": "r²SCAN", "program": "The DFT code and BoltzTraP2 26.3.1", "known_error": "In our tests on 28 metals, its plasma frequencies missed the measured ones by 13% in the median and were mostly too high, most of all in the magnets Fe and FeSn, at 1.7 and 2.6 times the measured."}, "notes": ["BoltzTraP2 interpolated the bands from 1417 irreducible k-points. The sums over the Fermi surface are at 300 K, without spin–orbit coupling. The plasma frequency is Drude's, unscreened. All electrons are taken to have one mean free path λ, which isn't calculated. Correlations that make electrons heavier are left out."], "values": {"plasma_frequency_eV": 3.48, "rms_fermi_velocity_1e5_m_per_s": 3.79, "resistivity_times_mean_free_path_1e-16_ohm_m2": 17.0, "lowest_plasma_frequency_eV": 2.72, "highest_plasma_frequency_eV": 4.54, "resistivity_times_mean_free_path_along_best_axis_1e-16_ohm_m2": 9.77, "resistivity_times_mean_free_path_along_worst_axis_1e-16_ohm_m2": 27.6}, "structure": {"cell": {"a": 3.839, "b": 12.191, "c": 7.176}, "sites": [["Y", "4d", 0, 0.2076, 0], ["Zr", "2a", 0, 0, 0.4216], ["Rh", "2a", 0, 0, 0.7858], ["Pt", "4e", 0.5, 0.1515, 0.302], ["Zn", "2b", 0.5, 0, 0.036], ["Zn", "4e", 0.5, 0.1271, 0.6817]], "relaxed_in": "r²SCAN", "starting_structure": "a calculated one from the Open Quantum Materials Database"}, "ground_state": {"method": "r²SCAN", "program": "dft", "energy_above_hull_meV_per_atom": 59, "magnetic_order": "none"}, "notes_on_the_results": {"notes": ["The plasma frequency is 4.54 eV along a, 2.86 along c and 2.72 along b, with a root mean square of 3.48. On their own k-mesh, these sums have 0.60 states per eV and atom at the Fermi level.", "The resistivity times λ is 9.77 × 10⁻¹⁶ Ω m² along a, 26.5 along c and 27.6 along b, with a harmonic mean of 17.0."]}, "run_times": {"this_property": ["r²SCAN single point with band energies (9 atoms, 300 k-points, bands at 92 k-points): 33 s on 4 vCPUs (AMD EPYC).", "r²SCAN single point with band energies, 6 runs (9 atoms, 300 k-points): from 19 s (bands at 210 k-points) to 54 s (bands at 1,417 k-points) on 16 vCPUs (AMD EPYC), summing to 2.8 min.", "BoltzTraP2, band interpolation and Boltzmann transport, 4 runs (9 atoms, 7 bands): from 3 s (92 irreducible k-points) to 10 s (1,417 irreducible k-points) on 4 vCPUs (Intel Xeon), summing to 22 s.", "Together these used 49 vCPU-minutes."]}}